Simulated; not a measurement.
{"formula": "RbCu3S2", "space_group": "C2/m", "property": "electric field gradients and quadrupole couplings", "method": {"name": "r²SCAN", "program": "dft", "known_error": "In our tests on 74 crystals, 83 quadrupole couplings of various elements lay typically 10% from the measured ones, and within 25% four times in five, though small ones can be far off."}, "notes": ["The gradients are for atoms at rest. Vzz is the tensor's principal value of largest size. A coupling is the size of eQVzz/h, for the isotope's tabulated quadrupole moment Q (Stone, IAEA, INDC(NDS)-0833, 2021). A site's number counts its element's sites in the structure's order.", "The remaining notes are on the crystal's structure and ground state.", "A real form can lie above another if it is made at high pressure or temperature. DFT can also misrank two forms, as r²SCAN puts rutile above anatase, and hcp Co above bcc.", "r²SCAN puts Cu's and Ag's filled d levels too high, so such a compound's gap is typically 0.6 to 1.1 eV too narrow, and can close."], "structure": {"cell": {"a": 14.586, "b": 3.889, "c": 8.481, "beta": 111.84}, "sites": [["Rb", "4i", 0.1352, 0, 0.0428], ["Cu", "4i", 0.0645, 0, 0.4123], ["Cu", "4i", 0.3098, 0, 0.576], ["Cu", "4i", 0.4077, 0, 0.367], ["S", "4i", 0.1903, 0, 0.6791], ["S", "4i", 0.4749, 0, 0.75]], "relaxed_in": "r²SCAN", "starting_structure": "a calculated one from the Materials Project"}, "values": {"sites": {"Rb": {"Vzz_1e21_V_per_m2": -4.85, "asymmetry": 0.02, "isotope": "87Rb", "quadrupole_coupling_size_MHz": 15.7, "highest_NQR_line_MHz": 7.83}, "Cu1": {"Vzz_1e21_V_per_m2": 7.11, "asymmetry": 0.38, "Vzz_axis": "at 79° to its shortest bond (to S)", "isotope": "63Cu", "quadrupole_coupling_size_MHz": 37.8, "highest_NQR_line_MHz": 19.4}, "Cu2": {"Vzz_1e21_V_per_m2": -5.16, "asymmetry": 0.53, "Vzz_axis": "at 27° to its shortest bond (to S)", "isotope": "63Cu", "quadrupole_coupling_size_MHz": 27.4, "highest_NQR_line_MHz": 14.3}, "Cu3": {"Vzz_1e21_V_per_m2": 6.03, "asymmetry": 0.05, "Vzz_axis": "at 77° to its shortest bond (to S)", "isotope": "63Cu", "quadrupole_coupling_size_MHz": 32.1, "highest_NQR_line_MHz": 16.0}, "S1": {"Vzz_1e21_V_per_m2": 1.38, "asymmetry": 0.75, "isotope": "33S", "quadrupole_coupling_size_MHz": 2.31, "highest_NQR_line_MHz": 1.26}, "S2": {"Vzz_1e21_V_per_m2": -1.67, "asymmetry": 0.2, "isotope": "33S", "quadrupole_coupling_size_MHz": 2.81, "highest_NQR_line_MHz": 1.41}}}, "ground_state": {"method": "r²SCAN", "program": "dft", "energy_above_hull_meV_per_atom": 39, "magnetic_order": "none"}, "notes_on_the_results": {"notes": ["By Löwdin's projections, Cu1's d orbitals hold 9.81 electrons, and dxy + dx²−y² − (dxz + dyz)/2 − dz² is −0.02, with z along the axis of Vzz; Cu2's d orbitals hold 9.82 electrons, and dxy + dx²−y² − (dxz + dyz)/2 − dz² is +0.07, with z along the axis of Vzz; Cu3's d orbitals hold 9.81 electrons, and dxy + dx²−y² − (dxz + dyz)/2 − dz² is −0.01, with z along the axis of Vzz. These counts move charge from anions to cations, so they compare only between sites with like neighbours, and to about 0.03 electron. A positive imbalance makes Vzz more positive, but uneven p orbitals, which aren't counted, often outweigh it.", "The remaining notes are on the crystal's structure and ground state.", "The crystal lies 39 meV per atom above another structure of this formula, one built by analogy with a form of CsCu₃S₂, in space group P-3m1."]}, "run_times": {"this_property": ["r²SCAN single point with electric field gradients (12 atoms, 200 k-points): 26 s on 4 vCPUs (AMD EPYC).", "r²SCAN single point (12 atoms, 200 k-points): 33 s on 4 vCPUs (AMD EPYC).", "Together these used 3.9 vCPU-minutes."]}}